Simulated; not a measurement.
{"material": "amorphous Al₆₈B₁₇Ca₁₅ oxide", "family": "silicate glasses and oxynitrides", "design": {"base": "Al", "second": "Ca", "second_percent": 15, "third": "B", "third_percent": 17, "fourth": null, "fourth_percent": 0, "nitrogen": 0}, "nominal_atomic_percent": {"Al": 28.04, "B": 7.01, "Ca": 6.19, "O": 58.76}, "method": "The learned potential PET-MAD-S 1.6 cooled 6 melts of about 100 atoms (starting temperature 3600 to 3900 K) at 99 to 110 K/ps, with its pressure corrected to DFT's, to 45% of their starting temperature, and then to 300 K in a few ps. r²SCAN+rVV10 then relaxed each glass's atoms and volume at 0 K. Springs kept the hot anions from pairing. So fast a quench leaves more disorder than a real glass has, and the composition may really crystallise or unmix. VASP then calculated the cells in r²SCAN+rVV10 at one k-point, without spin. A cell counts as relaxed if no force is over 0.15 eV/Å. A learned potential proposes how the ions follow a strain or a field, and directions in which it slides are pinned. That can leave one cell's modulus a fifth too high. The moduli are Voigt's averages, an upper bound. Neighbours are counted within 1.32 times the cation's usual distance to its three nearest anions, and their means are over the cations. The mean bond length averages each kind of bond's median. The formation energy is from the elements' crystals and molecules, whose runs had their own cutoff and k-meshes, with no correction. The electrons' responses are plain r²SCAN's. The spectrum is of independent electrons on a finer mesh, with the empty bands raised by HSE06's shift. Tauc's line is fitted where α is 30,000 to 200,000 per cm, and no gap is given where it ends well below the cells' lowest transitions. The index is at 633 nm, from ε∞ in a finite field, with that spectrum's dispersion.", "check_against_measurements": {"summary": "Against measurements on dense films and bulk glasses of oxides and oxynitrides, this method's mean error, and its root-mean-square error in a change, were: density 1% low and 5% (45 cases); Young's modulus 18% low and 21% (29 cases); index 1% high and 3% (34 cases); dielectric constant κ 3% low and 37% (76 cases); Tauc gap 13% low and 23% (31 cases, and 1 with no value). Over amorphous materials of all sorts, they were 1% high and 2% for 50 bond lengths, and 1% high and 13% for 53 coordination numbers. No formation energy or thermal conductivity was compared.", "properties": {"density": {"bar": "met", "least_change_taken_as_resolved": "12%"}, "Young's modulus": {"bar": "missed, with an error in a change of 21% (23% among films), against a bar of 11% and 64% for predicting no change", "least_change_taken_as_resolved": "26%"}, "refractive index": {"bar": "missed, with an error in a change of 4.1% among films, against a bar of 3.5% and 19% for predicting no change", "least_change_taken_as_resolved": "7%"}, "dielectric constant κ": {"bar": "missed, with an error in a change of 37% (45% among films), against a bar of 15% and 90% for predicting no change", "least_change_taken_as_resolved": "45%"}, "Tauc gap": {"bar": "missed, with an error in a change of 23%, against a bar of 9% and 39% for predicting no change", "least_change_taken_as_resolved": "26%"}, "mean bond length": {"bar": "missed, with an error in a change of 2.7% among films, against a bar of 2% and 22% for predicting no change", "least_change_taken_as_resolved": "4%"}, "mean coordination number": {"bar": "missed, with an error in a change of 13% (15% among films), against a bar of 10% and 69% for predicting no change", "least_change_taken_as_resolved": "17%"}}}, "density_g_per_cm3": {"mean": 2.867, "standard_error": 0.041, "cells": 6}, "youngs_modulus_gpa": {"mean": 105.362, "standard_error": 5.455, "cells": 5}, "refractive_index": {"mean": 1.64, "standard_error": 0.01, "cells": 4}, "static_dielectric_constant": {"mean": 8.139, "standard_error": 0.67, "cells": 4}, "tauc_gap_ev": {"mean": 5.925, "standard_error": 0.071, "cells": 4}, "mean_coordination": {"mean": 4.466, "standard_error": 0.046, "cells": 6}, "mean_bond_length_angstrom": {"mean": 1.871, "standard_error": 0.007, "cells": 6}, "formation_energy_ev_per_atom": {"mean": -3.137, "standard_error": 0.005, "cells": 6}, "reuss_lower_bound_on_youngs_modulus_gpa": 87.902, "neighbours": {"Al": {"O": {"number": 4.399, "median_distance_angstrom": 1.788}}, "B": {"O": {"number": 3.119, "median_distance_angstrom": 1.381}}, "Ca": {"O": {"number": 6.297, "median_distance_angstrom": 2.408}}, "O": {"Al": {"number": 2.099, "median_distance_angstrom": 1.788}, "B": {"number": 0.372, "median_distance_angstrom": 1.381}, "Ca": {"number": 0.662, "median_distance_angstrom": 2.408}}}, "spectrum": {"note": "Near and below the gap it includes the defect states that so fast a quench leaves.", "photon_energy_ev": [4.9, 5.4, 5.9, 6.4, 6.9, 7.4, 7.9, 8.4, 8.9], "epsilon_2": [0.0, 0.001, 0.026, 0.063, 0.214, 0.4, 0.638, 0.964, 1.325]}, "notes_on_the_results": {"remarks": ["Cell 3 gave no elastic constants. They came out unstable, which this method's noise can cause.", "HSE06's highest filled and lowest empty levels at Γ, which may be a defect's, lie 5.32, 5.27, 5.57, 5.75 eV apart in the cells. It puts the six levels on each side of the gap 1.18 eV further apart, on average, than r²SCAN does.", "Tauc's line is fitted to the cells' mean r²SCAN spectrum of independent electrons, raised by that much, where α is 30,000 to 200,000 cm⁻¹. α first reaches 10,000 cm⁻¹ at 6.35 eV and 100,000 cm⁻¹ at 7.65 eV.", "The cells' own indices are 1.628, 1.639, 1.669, 1.623, and those cells' mean density is 2.858 g/cm³."]}, "run_times": ["melt and quench on the learned potential PET-MAD-S 1.6 (with VASP's single points, to correct its pressure), 6 runs (97 to 104 atoms): 6,217 to 15,962 s each on 4 vCPUs (AMD EPYC).", "r²SCAN+rVV10 relaxation in VASP, 6 runs (97 to 104 atoms): 236 to 1,252 s each on 16 vCPUs (AMD EPYC).", "r²SCAN response to a field in VASP, 4 runs (97 to 102 atoms): 1,057 to 1,436 s each on 16 vCPUs (AMD EPYC).", "r²SCAN+rVV10 force constants in VASP, 4 runs (97 to 102 atoms): 419 to 794 s each on 16 vCPUs (AMD EPYC, Intel Xeon).", "r²SCAN+rVV10 elastic constants in VASP, 5 runs (97 to 104 atoms): 838 to 1,171 s each on 16 vCPUs (AMD EPYC).", "HSE06 levels in VASP, 4 runs (97 to 102 atoms): 102 to 184 s each on 16 vCPUs (AMD EPYC).", "r²SCAN optical spectrum in VASP, 4 runs (97 to 102 atoms): 313 to 749 s each on 16 vCPUs (AMD EPYC, Intel Xeon).", "r²SCAN+rVV10 elastic constants in VASP, with no result: 692 s on 16 vCPUs (AMD EPYC)."]}